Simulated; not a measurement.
{"formula": "C6H15Cl2N", "space_group": "P-1", "property": "effective masses", "method": {"name": "r²SCAN+rVV10 without spin–orbit coupling or phonons, as the bare bands' conductivity masses, averaged over each edge's carriers at 300 K", "program": "The DFT code and BoltzTraP2 26.3.1", "known_error": "We have no test on crystals of molecules or on bands as narrow as its electrons', whose masses depend strongly on the functional, and whose real carriers often hop as small polarons."}, "notes": ["A carrier's mass is the harmonic mean over directions.", "The distance to the next band is the least at one k-point, among the states within 0.1 eV of the edge.", "Values are capped at 50 mₑ. A heavier mass is only rough, and the interpolation's noise can make it far too light.", "Coordinates of k are in the reciprocal axes of the conventional cell.", "The remaining notes are on the crystal's structure and ground state.", "In a crystal of molecules, the gap in r²SCAN+rVV10 was typically 35 to 45% narrower than by G₀W₀ in our tests."], "structure": {"cell": {"a": 6.884, "b": 7.973, "c": 8.6, "alpha": 67.61, "beta": 84.49, "gamma": 89.15}, "sites": [["C", "2i", 0.1524, 0.4267, 0.2875], ["C", "2i", 0.1692, 0.8572, 0.3846], ["C", "2i", 0.2307, 0.2516, 0.8756], ["C", "2i", 0.2725, 0.2601, 0.3092], ["C", "2i", 0.2997, 0.9864, 0.2371], ["C", "2i", 0.3205, 0.295, 0.0102], ["H", "2i", -0.0013, 0.3981, 0.2833], ["H", "2i", 0.0193, 0.8593, 0.3523], ["H", "2i", 0.0792, 0.2918, 0.8671], ["H", "2i", 0.0789, 0.1768, 0.1793], ["H", "2i", 0.1638, 0.4629, 0.3963], ["H", "2i", 0.1701, 0.8854, 0.4992], ["H", "2i", 0.2024, 0.5432, 0.1737], ["H", "2i", 0.2238, 0.7207, 0.4144], ["H", "2i", 0.2412, 0.1103, 0.8892], ["H", "2i", 0.2364, 0.1551, 0.4341], ["H", "2i", 0.2987, 0.948, 0.1281], ["H", "2i", 0.2947, 0.4366, 0.9911], ["H", "2i", 0.4297, 0.2879, 0.2926], ["H", "2i", 0.4505, 0.9891, 0.2655], ["H", "2i", 0.4773, 0.2715, 0.0081], ["N", "2i", 0.2318, 0.1788, 0.1835], ["Cl", "2i", 0.2083, 0.8159, 0.8479], ["Cl", "2i", 0.364, 0.3817, 0.6762]], "relaxed_in": "r²SCAN+rVV10", "starting_structure": "a measured one from the Crystallography Open Database"}, "values": {"electron_mass_mₑ": 4.9, "electron_masses_by_direction_mₑ": {"at 15° from [11−1]": 2.1, "at 14° from [111]": 10, "at 2° from [1−10]": 25}, "electron_density_of_states_mass_mₑ": 7.7, "effective_density_of_conduction_states_at_300_K_per_cm3": 5.3e+20, "conduction_bottom_at": "near k = (0.24, −0.28, 0.05)", "distance_to_the_next_conduction_band_eV": 0.97, "hole_mass_mₑ": 2.9, "hole_masses_by_direction_mₑ": {"along a": 1.1, "at 2° from b": 12, "normal to the ab plane": "over 50"}, "hole_density_of_states_mass_mₑ": 6.7, "effective_density_of_valence_states_at_300_K_per_cm3": 4.3e+20, "valence_top_at": "zone-boundary point k = (0.5, −0.5, 0)", "distance_to_the_next_valence_band_eV": 0.01}, "ground_state": {"method": "r²SCAN+rVV10", "program": "dft", "energy_above_hull_meV_per_atom": 95, "magnetic_order": "none"}, "notes_on_the_results": {"notes": ["Holes, whose edge lies at the zone-boundary point k = (0.5, −0.5, 0): 1.07 mₑ along a, 11.5 at 2° from b and 110 normal to the ab plane, with a harmonic mean of 2.91. Their density-of-states mass, with all bands and valleys, is 6.69 mₑ. At the edge's own wavevector, the next band lies 0.06 eV lower. Among the states within 0.1 eV of the edge, that vertical distance falls to about 0.01 eV.", "The remaining notes are on the crystal's structure and ground state.", "Its volume ends 5% smaller than in the measured structure from which it began. The calculation leaves out thermal and zero-point expansion."]}, "run_times": {"this_property": ["r²SCAN+rVV10 single point with band energies, 6 runs (48 atoms, 24 k-points): from 7 s (bands at 1 k-point) to 26 s (bands at 320 k-points) on 16 vCPUs, summing to 1.9 min.", "BoltzTraP2, band interpolation and Boltzmann transport (48 atoms, 7 bands, 587 irreducible k-points): 7 s on 4 vCPUs (Intel Xeon).", "Together these used 30 vCPU-minutes."]}}